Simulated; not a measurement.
{"formula": "HoAgSe2", "space_group": "I4_1md", "property": "infrared spectrum", "method": {"name": "r²SCAN, from the harmonic vibrations at Γ and the Born charges", "program": "our DFT code", "known_error": "In our tests of r²SCAN on 200 measured infrared and Raman lines of 41 crystals, half of the frequencies were within 1.6% and nine in ten within 7%, soft ones worst, but no intensity was compared with a measurement; none of those tests used our PAW files with 4f in the core."}, "notes": ["By symmetry, the optical modes are 4B1, seen in Raman spectra alone; and 3A1 + 7E, seen in both Raman and infrared spectra.", "Only a few kinds of bond are examined in naming a mode's motion, so it may also stretch others.", "The lines are at their harmonic, transverse frequencies, and a negative one is imaginary. Stability away from Γ wasn't calculated. Intensities are areas, averaged over directions and for a mole of the formula as it's written. A relative one has the largest as 100, and is null where symmetry forbids the line. Brackets give the direction of the field that is absorbed. Only the main shares of the kinetic energy are given.", "The remaining notes are on the crystal's structure and ground state.", "A real form can lie above another if it is made at high pressure or temperature. DFT can also misrank two forms, as r²SCAN puts rutile above anatase, and hcp Co above bcc.", "Ho is calculated as trivalent, with its 4f electrons held in the core, so their moment and levels are left out. Its PAW file is pslibrary's, regenerated with an added f projector that was set by agreement with VASP.", "r²SCAN puts Cu's and Ag's filled d levels too high, so such a compound's gap is typically 0.6 to 1.1 eV too narrow, and can close."], "caution": "Some of these results are doubtful; see the notes after them.", "structure": {"cell": {"a": 5.634, "c": 12.289}, "sites": [["Ag", "4a", 0, 0, 0], ["Ho", "4a", 0, 0, 0.4646], ["Se", "4a", 0, 0, 0.2311], ["Se", "4a", 0, 0, 0.6946]], "relaxed_in": "r²SCAN", "starting_structure": "a calculated one from the Materials Project"}, "values": {"infrared_active_lines": 10, "strongest_line_cm-1": 172, "its_intensity_km_per_mol": 352, "total_intensity_km_per_mol": 1027, "highest_polar_longitudinal_frequency_cm-1": 216, "lines": [{"frequency_cm-1": -19, "symmetry": "E (⊥ c)", "relative_intensity": 0, "raman_active": true, "kinetic_energy": "Ag 79%"}, {"frequency_cm-1": 9, "symmetry": "E (⊥ c)", "relative_intensity": 0, "raman_active": true, "kinetic_energy": "Ag 58%, Ho 25%, Se 17%"}, {"frequency_cm-1": 42, "symmetry": "B1", "relative_intensity": null, "raman_active": true, "kinetic_energy": "Ag 96%"}, {"frequency_cm-1": 47, "symmetry": "A1 (∥ c)", "relative_intensity": 4, "raman_active": true, "kinetic_energy": "Ag 74%"}, {"frequency_cm-1": 52, "symmetry": "E (⊥ c)", "relative_intensity": 0, "raman_active": true, "kinetic_energy": "Ho 86%"}, {"frequency_cm-1": 90, "symmetry": "B1", "relative_intensity": null, "raman_active": true, "kinetic_energy": "Ho 75%, Se 22%"}, {"frequency_cm-1": 92, "symmetry": "E (⊥ c)", "relative_intensity": 62, "raman_active": true, "kinetic_energy": "Se 78%", "motion": "stretches Ag–Se"}, {"frequency_cm-1": 112, "symmetry": "E (⊥ c)", "relative_intensity": 50, "raman_active": true, "kinetic_energy": "Se 72%, Ag 23%", "motion": "stretches Ag–Se"}, {"frequency_cm-1": 130, "symmetry": "A1 (∥ c)", "relative_intensity": 71, "raman_active": true, "kinetic_energy": "Se 55%, Ho 45%", "motion": "stretches Ho–Se"}, {"frequency_cm-1": 142, "symmetry": "A1 (∥ c)", "relative_intensity": 2, "raman_active": true, "kinetic_energy": "Se 97%", "motion": "stretches Ho–Se"}, {"frequency_cm-1": 146, "symmetry": "B1", "relative_intensity": null, "raman_active": true, "kinetic_energy": "Se 94%", "motion": "stretches Ho–Se"}, {"frequency_cm-1": 162, "symmetry": "B1", "relative_intensity": null, "raman_active": true, "kinetic_energy": "Se 82%, Ho 17%", "motion": "stretches Ho–Se"}, {"frequency_cm-1": 172, "symmetry": "E (⊥ c)", "relative_intensity": 100, "raman_active": true, "kinetic_energy": "Se 81%, Ho 18%", "motion": "stretches Ho–Se"}, {"frequency_cm-1": 186, "symmetry": "E (⊥ c)", "relative_intensity": 1, "raman_active": true, "kinetic_energy": "Se 87%", "motion": "stretches Ho–Se"}]}, "ground_state": {"method": "r²SCAN", "program": "our DFT code", "energy_above_hull_meV_per_atom": 35, "magnetic_order_without_4f_moments": "none"}, "notes_on_the_results": {"notes": ["The Born charges, as means over directions and each element's atoms, are 1.42 for Ag, 4.27 for Ho and −2.85 for Se. A line's dipole needn't follow from the mean Born charges, since their principal values run from −4.04 to −2.00 for Se.", "The lowest vibration at Γ, at 19i cm⁻¹, is too near zero to tell whether the crystal would distort.", "The remaining notes are on the crystal's structure and ground state.", "The crystal lies 35 meV per atom above another structure of this formula, one built by analogy with a form of HoAgTe₂, in space group P-42_1m."]}, "run_times": {"this_property": ["Our DFT code, r²SCAN DFPT Γ-point phonons, permittivity and Born charges with their ground state (8 atoms, 75 k-points): 17 min on 4 vCPUs (Intel Xeon 6975P-C).", "Our DFT code, r²SCAN DFPT Γ-point phonons with their ground state (8 atoms, 288 k-points): 55 s on one H100 GPU.", "Together these used 67 vCPU-minutes and 55 s of an H100."]}}